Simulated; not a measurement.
{"formula": "NbV2Mo", "space_group": "P4/mmm", "property": "Bader charges", "method": {"name": "r²SCAN, with Bader's analysis of the density", "program": "our DFT code", "known_error": "In our tests on over 100 crystals, our DFT code's and VASP's mean charges of an element differed by 0.01 e in the median, and by about 0.3 e at most, in perchlorates, where our DFT code's match a calculation with all the electrons."}, "notes": ["A Bader charge is not an oxidation state: in a salt it's usually smaller, and in an alloy it also counts how the atoms share the space.", "Our own script averages the atoms' charges, and gives any maximum of the density on a bond between two like atoms of a non-metal or metalloid to those atoms.", "Electrons between the atoms, as in an electride, count as an atom's unless the density has a maximum there."], "caution": "The crystal's structure or ground state is in some doubt; see the notes after the results.", "values": {"mean_charges_e": {"Nb": -0.09, "V": 0.41, "Mo": -0.74}, "mean_basin_volumes_Å3": {"Nb": 17.7, "V": 12.0, "Mo": 18.4}}, "structure": {"cell": {"a": 3.098, "c": 6.263}, "sites": [["Nb", "1a", 0, 0, 0], ["V", "2h", 0.5, 0.5, 0.2622], ["Mo", "1b", 0, 0, 0.5]], "relaxed_in": "r²SCAN", "starting_structure": "a calculated one from the Alexandria database"}, "ground_state": {"method": "r²SCAN", "program": "our DFT code", "energy_above_hull_meV_per_atom": 72, "magnetic_order": "antiferromagnetic"}, "notes_on_the_results": {"notes": ["The remaining notes are on the crystal's structure and ground state.", "DFT often gives a metal weak moments that the real one lacks, so this one's may not be real."]}, "run_times": {"this_property": ["Our DFT code, r²SCAN single point with Bader charges (8 atoms, 1,944 k-points, spin-polarised): 32 s on 16 vCPUs (AMD EPYC)."]}}